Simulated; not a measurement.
{"formula": "FeZnGe4", "space_group": "I4/mcm", "property": "electric field gradients and quadrupole couplings", "method": {"name": "r²SCAN", "program": "dft", "known_error": "In our tests on 74 crystals, none a known magnet or with a U, 83 quadrupole couplings lay typically 10% from the measured ones, but small ones can be far off, and in four salts with nearly degenerate d orbitals Fe's Mössbauer splittings were mostly 1.6 to 3 times too large."}, "notes": ["The gradients are for atoms at rest. Vzz is the tensor's principal value of largest size. A coupling is the size of eQVzz/h, for the isotope's tabulated quadrupole moment Q (Stone, IAEA, INDC(NDS)-0833, 2021).", "The gradients are those of the magnetic state, whose order, uneven filling of the orbitals or slight distortion can give a site a gradient or an asymmetry that the structure's symmetry forbids. Where it makes a site's atoms differ, the largest is given. An NQR line leaves out the hyperfine field of that order, which would split it.", "The remaining notes are on the crystal's structure and ground state.", "r²SCAN puts the magnetic metals Cr, Fe and Co too low in energy beside many of their compounds, so one that has been made can seem unstable, most of all where that element is among its competing phases.", "r²SCAN can give a metal moments that are too large, or that the real one lacks, and can choose the wrong order."], "caution": "Some of these results are doubtful; see the notes after them.", "values": {"sites": {"Fe": {"Vzz_1e21_V_per_m2": -1.12, "asymmetry": 0.0}, "Zn": {"Vzz_1e21_V_per_m2": -6.86, "asymmetry": 0.0, "Vzz_axis": "along c (towards a neighbouring Fe)", "isotope": "67Zn", "quadrupole_coupling_size_MHz": 20.2, "highest_NQR_line_MHz": 6.07}, "Ge": {"Vzz_1e21_V_per_m2": 4.99, "asymmetry": 0.84, "isotope": "73Ge", "quadrupole_coupling_size_MHz": 23.7, "highest_NQR_line_MHz": 3.71}}}, "structure": {"cell": {"a": 6.084, "c": 10.035}, "sites": [["Fe", "4a", 0, 0, 0.25], ["Zn", "4c", 0, 0, 0], ["Ge", "16l", 0.1509, 0.6509, 0.1404]], "relaxed_in": "r²SCAN", "starting_structure": "a calculated one from the Alexandria database"}, "ground_state": {"method": "r²SCAN", "program": "dft", "energy_above_hull_meV_per_atom": 191, "magnetic_order": "antiferromagnetic"}, "notes_on_the_results": {"notes": ["At Fe and Ge, a coarser mesh of k-points may change the gradient by up to a quarter, or by 0.04 × 10²¹ V/m² where it is small.", "Where the asymmetry is near 1, Vzz's sign and axis say little."]}, "run_times": {"this_property": ["r²SCAN single point with electric field gradients, 2 runs (24 atoms, spin-polarised): 3.2 min (256 k-points) and 5.2 min (512 k-points) on 16 vCPUs (Intel Xeon)."]}}